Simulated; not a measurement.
{"formula": "Zr13Rh2", "space_group": "P-1", "property": "relaxed structure and formation energy", "method": {"name": "r²SCAN", "program": "dft", "known_error": "On alloys and other crystals with few anions or none in our tests, it missed measured formation enthalpies by 0.05 eV per atom and volumes by 1.5% on average. Its competing phases and elements may have used any of our builds. Put on one zero, their energies agreed within 0.13 meV per atom in nine of ten, but about one magnetic run in fifty ended in another state."}, "notes": ["A learned potential took the relaxation's first steps, and DFT finished it. No distortion of lower symmetry was looked for, except any that an order of spins or orbitals brings, so the crystal may be unstable against one.", "The hull is built from a list of measured and predicted phases of these elements, in the same method. Most of those were relaxed by a learned potential and then loosely by DFT, which in a few left the potential's cell as it was.", "In our tests the cohesive energies of 22 transition metals missed by 0.4 eV per atom on average, and a compound carries its elements' errors in proportion.", "The states at the Fermi level are averaged over about 0.1 eV.", "A label such as Zr1 counts that element's sites, in the structure's order.", "The formation energy is relative to ω-Zr (lower in r²SCAN than its usual form) and fcc Rh.", "Our list of phases has no other structure of this formula, so none was compared."], "values": {"formation_energy_eV_per_atom": -0.195, "energy_above_hull_meV_per_atom": 42, "cohesive_energy_eV_per_atom": 5.85, "band_gap_eV": 0.0, "states_at_fermi_level_per_eV_per_atom": 1.06, "unenhanced_sommerfeld_coefficient_mJ_per_K2_per_mol_of_atoms": 2.51, "density_g_per_cm3": 7.08, "volume_Å3_per_atom": 21.75, "magnetic_order": "none", "dimensions_of_bonding": 3, "is_polar": false, "nearest_neighbours_Å": {"Zr–Rh": 2.64, "Zr–Zr": 2.89}, "neighbours": {"Zr1 and Zr4": "12 Zr at 3.07 to 3.46 Å", "Zr2": "2 Rh at 2.73 and 2.81 Å and 11 Zr at 3.07 to 3.50 Å", "Zr3": "2 Rh at 3.05 and 3.26 Å and 11 Zr at 3.10 to 3.50 Å", "Zr5": "2 Rh at 2.73 and 2.87 Å and 10 Zr at 2.96 to 3.50 Å", "Zr6": "3 Rh (1 at 2.64, 1 at 3.45 and 1 at 3.54 Å) and 10 Zr at 2.89 to 3.34 Å", "Zr7": "1 Rh at 2.88 Å and 12 Zr at 3.11 to 3.46 Å", "Rh": "10 Zr at 2.64 to 3.54 Å"}, "shortest_distances_of_other_pairs_Å": {"Rh–Rh": 3.86}, "lowest_mixture_of_other_formulas": [{"formula": "Zr", "share_of_atoms": 0.556}, {"formula": "Zr7Rh3", "space_group": "P6_3mc", "share_of_atoms": 0.444, "formation_energy_eV_per_atom": -0.532, "structure_is_from": "Alexandria"}], "energy_above_that_mixture_meV_per_atom": 42}, "structure": {"cell": {"a": 5.691, "b": 7.633, "c": 8.24, "alpha": 67.81, "beta": 80.76, "gamma": 82.59}, "sites": [["Zr", "1a", 0, 0, 0], ["Zr", "2i", 0.0475, 0.4145, 0.711], ["Zr", "2i", 0.2303, 0.1819, 0.2137], ["Zr", "2i", 0.2523, 0.5965, 0.9417], ["Zr", "2i", 0.2653, 0.9962, 0.6379], ["Zr", "2i", 0.4516, 0.3701, 0.4211], ["Zr", "2i", 0.4779, 0.7945, 0.1507], ["Rh", "2i", 0.1382, 0.7753, 0.4554]], "relaxed_in": "r²SCAN", "before_relaxation": {"source": "a calculated one from the Alexandria database", "space_group": "P-1", "cell": {"a": 5.703, "b": 7.654, "c": 8.21, "alpha": 67.81, "beta": 80.65, "gamma": 82.41}, "sites": [["Zr", "1a", 0, 0, 0], ["Zr", "2i", 0.0508, 0.4115, 0.7121], ["Zr", "2i", 0.2206, 0.1818, 0.2165], ["Zr", "2i", 0.2521, 0.5945, 0.9438], ["Zr", "2i", 0.2788, 0.9968, 0.6443], ["Zr", "2i", 0.4486, 0.3731, 0.4166], ["Zr", "2i", 0.476, 0.7956, 0.1488], ["Rh", "2i", 0.1366, 0.7789, 0.4565]]}}, "notes_on_the_results": {"notes": ["No lower state came from starting with parallel or opposed spins."]}, "run_times": {"relaxation_and_ground_state": ["The learned potential PET-MAD, first guess at the structure, which DFT may not use (15 atoms): 10 s on 4 vCPUs (Intel Xeon).", "r²SCAN single point, 24 runs (15 atoms): from 13 s (112 k-points, light settings) to 51 s (112 k-points, spin-polarised, light settings) on 16 vCPUs (AMD EPYC), summing to 11 min.", "r²SCAN relaxation (15 atoms, 140 k-points, 10 steps): 79 s on 16 vCPUs (AMD EPYC).", "r²SCAN single point with band energies (15 atoms, 140 k-points, bands at 370 k-points): 42 s on 16 vCPUs (AMD EPYC).", "Together these used 3.4 vCPU-hours."]}}